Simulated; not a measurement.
{"formula": "Y2Zr8O19", "space_group": "P-4m2", "property": "surface energy and band edges", "of": {"face": "(1 0 1)", "terminations": ["2 O, with 2 Zr at 0.20 Å, 2 O at 0.36 Å, 2 O at 0.75 Å, YZr at 0.94 Å, 2 O at 1.13 Å, 2 O at 1.49 Å, 2 Zr at 1.64 Å, 2 O at 1.85 Å, 2 O at 2.20 Å and YZr at 2.35 Å beneath it as cut", "2 O, with 2 Zr at 0.15 Å, 2 O at 0.35 Å and O at 0.69 Å beneath it as cut"]}, "method": {"name": "r²SCAN on a slab", "program": "dft"}, "notes": ["The cut breaks 16.8 Zr–O (2.10 to 2.35 Å) and 3.2 Y–O (2.08 to 2.37 Å) bonds per nm², for the two new faces together.", "The slab's two sides differ, so its energy and stress are their means, and any pair of numbers is in the order of the terminations.", "The slab is bare and stoichiometric. A learned potential (PET-OMat) chose its cut.", "The remaining notes are on the crystal's structure and ground state.", "The gap in r²SCAN is typically 20 to 30% too narrow, by our tests."], "caution": "Some of these results are doubtful; see the notes after them.", "structure": {"cell": {"a": 3.623, "c": 26.03}, "sites": [["Y", "2g", 0, 0.5, 0.4415], ["Zr", "2g", 0, 0.5, 0.0488], ["Zr", "2g", 0, 0.5, 0.2454], ["Zr", "2g", 0, 0.5, 0.6555], ["Zr", "2g", 0, 0.5, 0.8532], ["O", "1a", 0, 0, 0], ["O", "1b", 0.5, 0.5, 0], ["O", "1c", 0.5, 0.5, 0.5], ["O", "2e", 0, 0, 0.1017], ["O", "2e", 0, 0, 0.2028], ["O", "2e", 0, 0, 0.3031], ["O", "2e", 0, 0, 0.4022], ["O", "2f", 0.5, 0.5, 0.0942], ["O", "2f", 0.5, 0.5, 0.1898], ["O", "2f", 0.5, 0.5, 0.287], ["O", "2f", 0.5, 0.5, 0.3855]], "relaxed_in": "r²SCAN", "starting_structure": "a calculated one from the Alexandria database", "slab": {"atoms": 145, "thickness_A": 17.9, "surface_cell": {"a": 3.62, "b": 26.28, "gamma": 90.0}}}, "values": {"mean_surface_energy_J_per_m2": null, "ionisation_energy_eV": null, "electron_affinity_eV": null}, "ground_state": {"method": "r²SCAN", "program": "dft", "energy_above_hull_meV_per_atom": 103, "magnetic_order": "none"}, "notes_on_the_results": {"notes": ["As cut, the slab has an electric field inside, from a polar cut or from charge that passes between its sides, and it wasn't relaxed. Another termination of this face needn't have one. Such a field tilts a slab's levels, and makes its energy depend on its thickness. So its figures are unreliable, and none is given as a value."], "on_the_method": {"known_error": "None applies, since it gives no value."}}, "run_times": {"this_property": ["The learned potential PET-OMat, first guess at the structure, which DFT may not use (29 atoms): 10 s on 4 vCPUs (AMD EPYC).", "The learned potential PET-OMat, screening and relaxations of candidate slabs, 6 runs: from 2.0 min (at most 128 atoms, 1 face) to 11 min (at most 200 atoms, 6 faces) on 16 vCPUs (AMD EPYC), summing to 31 min.", "r²SCAN single point, 18 runs: from 17 s (58 atoms, 36 k-points, cell with vacuum) to 14 min (145 atoms, 45 k-points, cell with vacuum) on 16 vCPUs, summing to 64 min.", "r²SCAN single point, 9 runs (29 atoms): from 9 s (16 k-points, cell with vacuum) to 44 s (36 k-points, cell with vacuum) on 4 vCPUs, summing to 3.5 min.", "r²SCAN relaxation in a fixed cell, 4 runs (25 k-points, cell with vacuum): from 18 s (58 atoms, 5 steps) to 38 s (29 atoms, 6 steps) on 16 vCPUs, summing to 1.9 min.", "r²SCAN single point with band energies, 2 runs (58 atoms, 36 k-points, bands at 39 k-points, cell with vacuum): 33 to 34 s each on 16 vCPUs (AMD EPYC).", "r²SCAN single point with band energies, 2 runs (29 atoms, bands at 1 k-point): 19 s (32 k-points) and 21 s (49 k-points) on 4 vCPUs (Intel Xeon).", "HSE06 single point with band energies (29 atoms, 49 k-points, bands at 4 k-points): 81 s on 16 vCPUs (Intel Xeon).", "HSE06 single point, 2 runs (29 atoms, 16 k-points, cell with vacuum): 28 to 51 s each on 16 vCPUs.", "Together these used 27 vCPU-hours.", "These runs were for 7 cuts of its faces together."]}}